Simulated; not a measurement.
{"formula": "K3UF7", "space_group": "I4_1/a", "property": "orbital make-up of the electronic states", "method": {"name": "r²SCAN+U (U = 1 eV on uranium), with Löwdin's projections of the states", "program": "dft", "known_error": "We haven't tested it with a U on an f shell, and without a U another choice of orbitals often changes a share by 10 to 60% of itself, and typically moves a centre by 0.1 eV, or by 0.3 for an early metal's d and 0.7 for a metal's p."}, "notes": ["The DFT code projects the states on free atoms' orbitals, made orthogonal by Löwdin's method, and our own script averages over energy, so counts and shares are approximate.", "A shell's centre is the mean energy of the middle 80% of its filled states, over all its element's atoms, and its marks are the means around their 10% and 90% points. Its count includes its share of the bonds, so a formally empty shell has one too.", "What a shell has below the lowest energy that is counted, as in the 2s bands of N, O and F, is left out, so its count can be short.", "Energies are from the valence-band top, and states are counted down to −12 eV, or −17 for K 3p. A shell may have gaps between its marks, so its centre is a mean and needn't be a level. Weight in a distant band can pull a mark far out, and the centre too.", "The U lowers the filled states of the shell that it acts on and raises the empty ones, so these figures depend on its size.", "In reality the 5f states of U are much changed by spin–orbit coupling and by correlation, which are left out, so their figures are only a rough guide.", "The shares of the highest filled and the lowest empty state are means over any states that are degenerate with them. Those within 0.3 eV can differ, since a flatter band nearby can outweigh that state.", "The rest of the states lies in shells that aren't named, such as most elements' outer s, or in no orbital, as between the atoms. Most metals' empty p shells aren't projected on, so their neighbours' counts and shares take in part of that weight.", "The d shell of U is wide enough to take in part of the neighbours' states, so its weight in the filled states can be too high.", "The remaining notes are on the crystal's structure and ground state.", "The ground state's moments on uranium are the spins alone, without the orbital moments that spin–orbit coupling brings. The real moments on uranium, and their order, may be quite different, or they may vanish.", "In our tests on UO₂, CeO₂ and CeF₃, the gap in r²SCAN+U was about 1 to 3 eV too narrow (against the measured gaps in Chen and Kaltsoyannis, J. Phys. Chem. C 126, 11426, 2022; Lukens et al., Chemical Science, 2023; and Itoh et al., Journal of Luminescence, 2009).", "With spin–orbit coupling a gap in r²SCAN+U is usually too narrow, so it needn't be nearer the real one than the gap without.", "r²SCAN+U can choose the wrong magnetic order, or give one to a crystal that really has none."], "caution": "The crystal's structure or ground state is in some doubt; see the notes after the results.", "values": {"filled_shells": {"K 3p": {"electrons_per_atom": 6.0, "centre_eV": -12.91, "lower_mark_eV": -13.1, "upper_mark_eV": -12.3}, "U 6d": {"electrons_per_atom": 1.2, "centre_eV": -5.42, "lower_mark_eV": -5.9, "upper_mark_eV": -5.0}, "U 5f": {"electrons_per_atom": 2.6, "centre_eV": -1.1, "lower_mark_eV": -4.8, "upper_mark_eV": 0.0}, "F 2p": {"electrons_per_atom": 5.6, "centre_eV": -4.54, "lower_mark_eV": -5.5, "upper_mark_eV": -3.7}}, "shares_within_0.3_eV_of_the_valence_band_top_percent": {"U 5f": 92, "F 2p": 7, "the rest": 1}, "shares_within_0.3_eV_of_the_conduction_band_bottom_percent": {"U 5f": 91, "F 2p": 7, "the rest": 2}, "shares_of_the_highest_filled_state_percent": {"U 5f": 92, "F 2p": 7, "the rest": 1}, "shares_of_the_lowest_empty_state_percent": {"U 5f": 91, "F 2p": 7, "the rest": 2}, "other_spins_edge_below_the_valence_band_top_eV": 3.36, "other_spins_edge_above_the_conduction_band_bottom_eV": 0.87, "top_and_bottom_have_opposite_spins": false}, "structure": {"origin_choice": 2, "cell": {"a": 9.22, "c": 18.077}, "sites": [["K", "4a", 0, 0.25, 0.125], ["K", "4b", 0, 0.25, 0.625], ["K", "16f", 0.2162, 0.0064, 0.4861], ["U", "8e", 0, 0.25, 0.3543], ["F", "8e", 0, 0.25, 0.4797], ["F", "16f", 0.0077, 0.3947, 0.2541], ["F", "16f", 0.0717, 0.4779, 0.3918], ["F", "16f", 0.0725, 0.4744, 0.8975]], "relaxed_in": "r²SCAN+U (U = 1 eV on uranium)", "starting_structure": "a measured one from the Crystallography Open Database"}, "ground_state": {"method": "r²SCAN+U", "program": "dft", "energy_above_hull_meV_per_atom": 20, "magnetic_order": "ferromagnetic", "kind_of_order_is_decided_in_this_method": false}, "notes_on_the_results": {"notes": ["The highest energy at which K 3p holds most of the states is −12.24 eV, and the next band begins 6.15 eV above that.", "The remaining notes are on the crystal's structure and ground state.", "The magnetic order is undecided, since the lowest states are too close to rank with confidence.", "The electrons with a U may settle in several states, and this is the lowest that a search found in this cell.", "The ground state's band edges weren't searched for again with spin–orbit coupling, so its gap with that may be too wide."]}, "run_times": {"this_property": ["r²SCAN+U single point with density of states (44 atoms, 3×3×3 k-mesh, 7×7×7 k-mesh for the density of states, spin-polarised): 4.7 min on 16 vCPUs (AMD EPYC)."]}}